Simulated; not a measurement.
{"formula": "Sb2Te3", "space_group": "R-3m", "property": "sound speeds, the Debye temperature, and rough estimates of the thermal conductivity", "method": {"name": "Christoffel's equation for sound, starting from the crystal as relaxed in LAK", "program": "VASP 6.6.1", "in_general": "The elastic constants, from strained cells in the ground state's own method, give the speeds and the Debye temperature. Cahill's model gives the conductivity of a glass, and Slack's formula a rough one for the crystal, with no scattering calculated and the anharmonicity guessed from Poisson's ratio. In our test on 51 measured crystals, with r²SCAN's elastic constants, Slack's was typically off by a factor of 2.6, either way. The ground state's own program gives the stresses. Our own scripts fit the elastic constants to them, and apply the published formulas."}, "structure": {"cell": {"a": 4.406, "c": 32.694}, "sites": [["Sb", "6c", 0, 0, 0.3954], ["Te", "3a", 0, 0, 0], ["Te", "6c", 0, 0, 0.2195]], "relaxed_in": "LAK", "starting_structure": "a measured one from the Crystallography Open Database"}, "values": {"longitudinal_sound_speed_of_a_polycrystal_in_km/s": null, "shear_sound_speed_of_a_polycrystal_in_km/s": null, "Debye_mean_of_the_sound_speeds_in_km/s": null, "highest_sound_speed_in_any_direction_in_km/s": null, "lowest_sound_speed_in_any_direction_in_km/s": null, "acoustic_impedance_of_a_polycrystal_in_MRayl": null, "Debye_temperature_from_the_elastic_constants_in_K": null, "least_lattice_thermal_conductivity_at_300_K_by_Cahill's_model_in_W/(m_K)": null, "lattice_thermal_conductivity_at_300_K_by_Slack's_formula_in_W/(m_K)": null}, "notes_on_the_results": {"notes": ["Sound, from the elastic constants by VASP's LAK: not settled. Two cells with opposite strains lie on average 0.14 meV per atom lower than they would if their stress were linear in the strain, so the stresses give no reliable elastic constants. That happens where the atoms are about to shift off their places, and any strain of that kind tips them."]}, "run_times": {"this_calculation": ["The learned potential PET-OMat, finite-difference Hessian to precondition DFT's relaxation, 5 runs (5 atoms): 7 to 9 s each on 4 vCPUs (AMD EPYC), summing to 40 s.", "VASP, LAK relaxation in a fixed cell for the elastic constants, 5 runs (5 atoms, 392 k-points): from 4.0 min (5 steps) to 21 min (8 steps) on 16 vCPUs (AMD EPYC), summing to 50 min.", "VASP, LAK single point for the elastic constants (5 atoms, 392 k-points): 4.5 min on 4 vCPUs (AMD EPYC).", "Together these used 14 vCPU-hours."]}}